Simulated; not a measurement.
{"material": "amorphous Y₀.₆Ta₀.₄O₁.₉ on GaN", "family": "amorphous insulators on GaN and silicon carbide", "design": {"channel": "GaN", "host": "Y", "guest": "Ta", "share": 0.4, "nitrogen": 0}, "what": "one periodic stack of amorphous Y₀.₆Ta₀.₄O₁.₉ and GaN(0001), with two interfaces", "formula": "Ga120Ta14Y22H18N120O77", "method": "Quenched from the melt with the learned potential PET-MAD, and partly relaxed in r²SCAN with the channel's inner planes held. The barriers use this stack's line-up, HSE06 edges for the channel, and dielectric-dependent PBE0 edges for the vibrating glass. The channel is two mirrored halves, whose backs are capped with hydrogen and face each other across a gap.", "check_against_measurements": {"summary": "Barriers for holes were compared with 18 photoemission values from three groups, mostly of simple oxides on GaN. A change of insulator within one group's values was 0.63 eV off, against 1.03 eV for predicting no change, but among the metal oxides alone it was hardly better than predicting no change. Barriers for electrons failed the same check (1.6 eV off, no better than no change), and oxynitrides, the interface's own dipole and the other properties are unchecked.", "properties": {"barrier for holes": {"bar": "missed, with an error in a change of 0.63 eV, where 0.5 was allowed and predicting no change gives 1.03", "least_change_taken_as_resolved": "0.65 eV"}}, "failed": {"barrier for electrons": "an error in a change of 1.63 eV, against a bar of 0.50 and 1.60 for predicting no change"}}, "known_limit": "Against 12 measured cases on GaN and SiC, ten of this method's conduction edges were within about 0.8 eV, as often high as low. MgO's was about 3 eV too low, and that of an oxide of Al and Ti 1.5 eV too high. So a change in the barrier for electrons between insulators was no better than predicting none.", "caveats": ["By our own rule, a cell is partly crystallised if its cations' strongest Bragg peak is over half a perfect crystal's. Glassy ones have 0.15 to 0.4 of it, and some lie between.", "The hybrid's gaps of these glasses can miss those of real films by about 2 eV either way. Silica's is 9.9 eV against a measured 8.9 (Afanas'ev and Stesmans, 2000), and MgO's barriers on GaN are 2.3 eV for holes and 0.1 for electrons, against a measured 1.2 and 2.8 (Supardan and colleagues, 2019)."], "quench_ps": 13.8, "partly_crystallised": false, "strongest_bragg_peak_of_the_cations": 0.327, "barriers_ev": {"electrons": 1.421, "holes": 1.266}, "r2scan_gap_at_one_k_point_ev": 2.056, "largest_force_left_ev_angstrom": 0.438, "structure_from_learned_potential": {"lattice_angstrom": [[9.567, 5.524, 0.0], [-9.567, 5.524, 0.0], [0.0, 0.0, 45.492]], "sites_fractional": [["Ga", 1.0, 0.4995, 0.6163], ["Ga", 0.1662, 0.834, 0.6192], ["Ga", 0.9989, 0.9996, 0.6138], ["Ga", 0.1655, 0.331, 0.6147], ["Ga", 0.3328, 0.6661, 0.6182], ["Ga", 0.3304, 0.1675, 0.6172], ["Ga", 0.5035, 0.504, 0.6186], ["Ga", 0.6625, 0.8328, 0.6164], ["Ga", 0.4969, 0.0013, 0.6174], ["Ga", 0.6653, 0.3344, 0.6164], ["Ga", 0.8342, 0.6647, 0.6158], ["Ga", 0.8316, 0.1664, 0.6087], ["N", 0.166, 0.6671, 0.6037], ["N", 0.3295, 0.0008, 0.6034], ["N", 0.166, 0.1664, 0.601], ["N", 0.3341, 0.4997, 0.6034], ["N", 0.4962, 0.833, 0.6026], ["N", 0.4985, 0.3338, 0.6033], ["N", 0.6685, 0.6684, 0.6025], ["N", 0.8302, 0.9987, 0.6016], ["N", 0.6654, 0.1683, 0.6022], ["N", 0.8336, 0.4979, 0.6019], ["N", 0.0005, 0.8325, 0.6027], ["N", 0.9995, 0.3338, 0.6015], ["Ga", 0.1674, 0.6677, 0.5604], ["Ga", 0.3321, 0.9999, 0.5604], ["Ga", 0.1676, 0.1669, 0.5589], ["Ga", 0.3347, 0.5011, 0.5602], ["Ga", 0.4991, 0.833, 0.56], ["Ga", 0.4993, 0.3336, 0.5602], ["Ga", 0.6667, 0.6664, 0.5599], ["Ga", 0.8325, 0.9979, 0.5584], ["Ga", 0.6643, 0.1667, 0.5588], ["Ga", 0.8334, 0.4997, 0.5594], ["Ga", 0.0007, 0.8324, 0.5598], ["Ga", 0.0015, 0.3352, 0.5583], ["N", 0.0, 0.5, 0.5456], ["N", 0.1667, 0.8333, 0.5456], ["N", 0.0, 0.0, 0.5456], ["N", 0.1667, 0.3333, 0.5456], ["N", 0.3333, 0.6667, 0.5456], ["N", 0.3333, 0.1667, 0.5456], ["N", 0.5, 0.5, 0.5456], ["N", 0.6667, 0.8333, 0.5456], ["N", 0.5, 0.0, 0.5456], ["N", 0.6667, 0.3333, 0.5456], ["N", 0.8333, 0.6667, 0.5456], ["N", 0.8333, 0.1667, 0.5456], ["Ga", 0.0, 0.5, 0.5026], ["Ga", 0.1667, 0.8333, 0.5026], ["Ga", 0.0, 0.0, 0.5026], ["Ga", 0.1667, 0.3333, 0.5026], ["Ga", 0.3333, 0.6667, 0.5026], ["Ga", 0.3333, 0.1667, 0.5026], ["Ga", 0.5, 0.5, 0.5026], ["Ga", 0.6667, 0.8333, 0.5026], ["Ga", 0.5, 0.0, 0.5026], ["Ga", 0.6667, 0.3333, 0.5026], ["Ga", 0.8333, 0.6667, 0.5026], ["Ga", 0.8333, 0.1667, 0.5026], ["N", 0.1667, 0.6667, 0.4885], ["N", 0.3333, 1.0, 0.4885], ["N", 0.1667, 0.1667, 0.4885], ["N", 0.3333, 0.5, 0.4885], ["N", 0.5, 0.8333, 0.4885], ["N", 0.5, 0.3333, 0.4885], ["N", 0.6667, 0.6667, 0.4885], ["N", 0.8333, 1.0, 0.4885], ["N", 0.6667, 0.1667, 0.4885], ["N", 0.8333, 0.5, 0.4885], ["N", 0.0, 0.8333, 0.4885], ["N", 1.0, 0.3333, 0.4885], ["Ga", 0.1667, 0.6667, 0.4455], ["Ga", 0.3333, 1.0, 0.4455], ["Ga", 0.1667, 0.1667, 0.4455], ["Ga", 0.3333, 0.5, 0.4455], ["Ga", 0.5, 0.8333, 0.4455], ["Ga", 0.5, 0.3333, 0.4455], ["Ga", 0.6667, 0.6667, 0.4455], ["Ga", 0.8333, 1.0, 0.4455], ["Ga", 0.6667, 0.1667, 0.4455], ["Ga", 0.8333, 0.5, 0.4455], ["Ga", 0.0, 0.8333, 0.4455], ["Ga", 1.0, 0.3333, 0.4455], ["N", 0.0, 0.5, 0.4314], ["N", 0.1667, 0.8333, 0.4314], ["N", 0.0, 0.0, 0.4314], ["N", 0.1667, 0.3333, 0.4314], ["N", 0.3333, 0.6667, 0.4314], ["N", 0.3333, 0.1667, 0.4314], ["N", 0.5, 0.5, 0.4314], ["N", 0.6667, 0.8333, 0.4314], ["N", 0.5, 0.0, 0.4314], ["N", 0.6667, 0.3333, 0.4314], ["N", 0.8333, 0.6667, 0.4314], ["N", 0.8333, 0.1667, 0.4314], ["Ga", 0.0, 0.5, 0.3884], ["Ga", 0.1667, 0.8333, 0.3884], ["Ga", 0.0, 0.0, 0.3884], ["Ga", 0.1667, 0.3333, 0.3884], ["Ga", 0.3333, 0.6667, 0.3884], ["Ga", 0.3333, 0.1667, 0.3884], ["Ga", 0.5, 0.5, 0.3884], ["Ga", 0.6667, 0.8333, 0.3884], ["Ga", 0.5, 0.0, 0.3884], ["Ga", 0.6667, 0.3333, 0.3884], ["Ga", 0.8333, 0.6667, 0.3884], ["Ga", 0.8333, 0.1667, 0.3884], ["N", 0.1667, 0.6667, 0.3743], ["N", 0.3333, 1.0, 0.3743], ["N", 0.1667, 0.1667, 0.3743], ["N", 0.3333, 0.5, 0.3743], ["N", 0.5, 0.8333, 0.3743], ["N", 0.5, 0.3333, 0.3743], ["N", 0.6667, 0.6667, 0.3743], ["N", 0.8333, 1.0, 0.3743], ["N", 0.6667, 0.1667, 0.3743], ["N", 0.8333, 0.5, 0.3743], ["N", 0.0, 0.8333, 0.3743], ["N", 1.0, 0.3333, 0.3743], ["H", 0.3333, 1.0, 0.3519], ["H", 0.1667, 0.1667, 0.3519], ["H", 0.3333, 0.5, 0.3519], ["H", 0.5, 0.8333, 0.3519], ["H", 0.6667, 0.6667, 0.3519], ["H", 0.6667, 0.1667, 0.3519], ["H", 0.8333, 0.5, 0.3519], ["H", 0.0, 0.8333, 0.3519], ["H", 1.0, 0.3333, 0.3519], ["Ga", 0.9977, 0.4963, 0.9989], ["Ga", 0.1695, 0.826, 0.9996], ["Ga", 0.9985, 0.9953, 0.9981], ["Ga", 0.1633, 0.332, 0.0034], ["Ga", 0.3344, 0.6629, 0.0014], ["Ga", 0.3323, 0.1677, 0.0021], ["Ga", 0.5035, 0.5009, 0.0007], ["Ga", 0.6657, 0.8356, 0.9996], ["Ga", 0.4941, 0.0012, 0.9988], ["Ga", 0.667, 0.3348, 0.9977], ["Ga", 0.8365, 0.6639, 0.0003], ["Ga", 0.834, 0.1649, 0.9979], ["N", 0.1646, 0.6591, 0.0144], ["N", 0.3295, 0.9976, 0.0143], ["N", 0.1629, 0.1634, 0.0144], ["N", 0.3352, 0.4971, 0.0152], ["N", 0.4983, 0.836, 0.0137], ["N", 0.5037, 0.3341, 0.0143], ["N", 0.6709, 0.6699, 0.0137], ["N", 0.8338, 0.0009, 0.0134], ["N", 0.6663, 0.1665, 0.0117], ["N", 0.8324, 0.4962, 0.0139], ["N", 0.0034, 0.8297, 0.0137], ["N", 0.9941, 0.3303, 0.0146], ["Ga", 0.1658, 0.6654, 0.057], ["Ga", 0.3328, 0.999, 0.0571], ["Ga", 0.1655, 0.1653, 0.0572], ["Ga", 0.3341, 0.5, 0.0577], ["Ga", 0.5002, 0.8343, 0.0567], ["Ga", 0.5015, 0.334, 0.0571], ["Ga", 0.6678, 0.6676, 0.0568], ["Ga", 0.8339, 0.0007, 0.0563], ["Ga", 0.6671, 0.1671, 0.0558], ["Ga", 0.8332, 0.4993, 0.0567], ["Ga", 0.0008, 0.833, 0.0565], ["Ga", 0.9981, 0.333, 0.0572], ["N", 0.0, 0.5, 0.0712], ["N", 0.1667, 0.8333, 0.0712], ["N", 0.0, 0.0, 0.0712], ["N", 0.1667, 0.3333, 0.0712], ["N", 0.3333, 0.6667, 0.0712], ["N", 0.3333, 0.1667, 0.0712], ["N", 0.5, 0.5, 0.0712], ["N", 0.6667, 0.8333, 0.0712], ["N", 0.5, 0.0, 0.0712], ["N", 0.6667, 0.3333, 0.0712], ["N", 0.8333, 0.6667, 0.0712], ["N", 0.8333, 0.1667, 0.0712], ["Ga", 0.0, 0.5, 0.1142], ["Ga", 0.1667, 0.8333, 0.1142], ["Ga", 0.0, 0.0, 0.1142], ["Ga", 0.1667, 0.3333, 0.1142], ["Ga", 0.3333, 0.6667, 0.1142], ["Ga", 0.3333, 0.1667, 0.1142], ["Ga", 0.5, 0.5, 0.1142], ["Ga", 0.6667, 0.8333, 0.1142], ["Ga", 0.5, 0.0, 0.1142], ["Ga", 0.6667, 0.3333, 0.1142], ["Ga", 0.8333, 0.6667, 0.1142], ["Ga", 0.8333, 0.1667, 0.1142], ["N", 0.1667, 0.6667, 0.1283], ["N", 0.3333, 1.0, 0.1283], ["N", 0.1667, 0.1667, 0.1283], ["N", 0.3333, 0.5, 0.1283], ["N", 0.5, 0.8333, 0.1283], ["N", 0.5, 0.3333, 0.1283], ["N", 0.6667, 0.6667, 0.1283], ["N", 0.8333, 1.0, 0.1283], ["N", 0.6667, 0.1667, 0.1283], ["N", 0.8333, 0.5, 0.1283], ["N", 0.0, 0.8333, 0.1283], ["N", 1.0, 0.3333, 0.1283], ["Ga", 0.1667, 0.6667, 0.1713], ["Ga", 0.3333, 1.0, 0.1713], ["Ga", 0.1667, 0.1667, 0.1713], ["Ga", 0.3333, 0.5, 0.1713], ["Ga", 0.5, 0.8333, 0.1713], ["Ga", 0.5, 0.3333, 0.1713], ["Ga", 0.6667, 0.6667, 0.1713], ["Ga", 0.8333, 1.0, 0.1713], ["Ga", 0.6667, 0.1667, 0.1713], ["Ga", 0.8333, 0.5, 0.1713], ["Ga", 0.0, 0.8333, 0.1713], ["Ga", 1.0, 0.3333, 0.1713], ["N", 0.0, 0.5, 0.1853], ["N", 0.1667, 0.8333, 0.1853], ["N", 0.0, 0.0, 0.1853], ["N", 0.1667, 0.3333, 0.1853], ["N", 0.3333, 0.6667, 0.1853], ["N", 0.3333, 0.1667, 0.1853], ["N", 0.5, 0.5, 0.1853], ["N", 0.6667, 0.8333, 0.1853], ["N", 0.5, 0.0, 0.1853], ["N", 0.6667, 0.3333, 0.1853], ["N", 0.8333, 0.6667, 0.1853], ["N", 0.8333, 0.1667, 0.1853], ["Ga", 0.0, 0.5, 0.2284], ["Ga", 0.1667, 0.8333, 0.2284], ["Ga", 0.0, 0.0, 0.2284], ["Ga", 0.1667, 0.3333, 0.2284], ["Ga", 0.3333, 0.6667, 0.2284], ["Ga", 0.3333, 0.1667, 0.2284], ["Ga", 0.5, 0.5, 0.2284], ["Ga", 0.6667, 0.8333, 0.2284], ["Ga", 0.5, 0.0, 0.2284], ["Ga", 0.6667, 0.3333, 0.2284], ["Ga", 0.8333, 0.6667, 0.2284], ["Ga", 0.8333, 0.1667, 0.2284], ["N", 0.1667, 0.6667, 0.2424], ["N", 0.3333, 1.0, 0.2424], ["N", 0.1667, 0.1667, 0.2424], ["N", 0.3333, 0.5, 0.2424], ["N", 0.5, 0.8333, 0.2424], ["N", 0.5, 0.3333, 0.2424], ["N", 0.6667, 0.6667, 0.2424], ["N", 0.8333, 1.0, 0.2424], ["N", 0.6667, 0.1667, 0.2424], ["N", 0.8333, 0.5, 0.2424], ["N", 0.0, 0.8333, 0.2424], ["N", 1.0, 0.3333, 0.2424], ["H", 0.3333, 1.0, 0.2649], ["H", 0.1667, 0.1667, 0.2649], ["H", 0.3333, 0.5, 0.2649], ["H", 0.5, 0.8333, 0.2649], ["H", 0.6667, 0.6667, 0.2649], ["H", 0.6667, 0.1667, 0.2649], ["H", 0.8333, 0.5, 0.2649], ["H", 0.0, 0.8333, 0.2649], ["H", 1.0, 0.3333, 0.2649], ["O", 0.9934, 0.6428, 0.7027], ["Y", 0.5765, 0.0125, 0.7952], ["O", 0.8205, 0.8485, 0.7243], ["Y", 0.4983, 0.86, 0.6823], ["O", 0.3869, 0.3789, 0.7907], ["Ta", 0.1334, 0.159, 0.6785], ["O", 0.772, 0.1874, 0.8186], ["O", 0.7643, 0.0123, 0.77], ["O", 0.5535, 0.1211, 0.906], ["O", 0.5198, 0.5602, 0.8366], ["O", 0.0056, 0.1537, 0.707], ["O", 0.6685, 0.9859, 0.7153], ["Y", 0.4123, 0.5036, 0.7469], ["O", 0.7072, 0.5166, 0.7042], ["O", 0.5058, 0.0167, 0.6563], ["O", 0.143, 0.3421, 0.9634], ["Y", 0.4916, 0.7156, 0.8717], ["Y", 0.714, 0.7101, 0.6837], ["O", 0.284, 0.3315, 0.8529], ["O", 0.9023, 0.7217, 0.8289], ["O", 0.8448, 0.6476, 0.656], ["O", 0.9913, 0.0956, 0.8502], ["O", 0.3983, 0.7948, 0.9075], ["O", 0.6199, 0.3123, 0.8366], ["O", 0.5742, 0.207, 0.7762], ["Y", 0.4816, 0.3501, 0.6869], ["O", 0.4932, 0.5554, 0.8995], ["O", 0.1167, 0.8396, 0.7462], ["Ta", 0.4094, 0.1229, 0.9304], ["O", 0.1322, 0.3103, 0.6547], ["O", 0.5102, 0.9888, 0.8428], ["O", 0.5305, 0.695, 0.7145], ["O", 0.9874, 0.4744, 0.6573], ["O", 0.9701, 0.9235, 0.8912], ["O", 0.3849, 0.271, 0.9092], ["Ta", 0.7756, 0.3672, 0.8122], ["O", 0.6918, 0.4037, 0.8962], ["O", 0.0871, 0.2364, 0.9104], ["O", 0.3025, 0.8121, 0.7106], ["Y", 0.847, 0.1831, 0.7317], ["O", 0.0294, 0.2407, 0.7621], ["Ta", 0.2382, 0.6879, 0.9307], ["Y", 0.1731, 0.1321, 0.8822], ["O", 0.9004, 0.4589, 0.8419], ["O", 0.3636, 0.1355, 0.8621], ["O", 0.4817, 0.0253, 0.9579], ["O", 0.7916, 0.0944, 0.8897], ["Y", 0.0297, 0.8357, 0.933], ["O", 0.7465, 0.504, 0.7907], ["Y", 0.2761, 0.7524, 0.7593], ["Y", 0.3304, 0.4155, 0.9334], ["Y", 0.0766, 0.8242, 0.7985], ["O", 0.9765, 0.9482, 0.7882], ["O", 0.2978, 0.094, 0.8076], ["Y", 0.9405, 0.1221, 0.8055], ["O", 0.8709, 0.3552, 0.7707], ["O", 0.9787, 0.4776, 0.9573], ["O", 0.0047, 0.0236, 0.6535], ["Ta", 0.6589, 0.8428, 0.7436], ["O", 0.3492, 0.1904, 0.9623], ["O", 0.4979, 0.8422, 0.7623], ["O", 0.0787, 0.6738, 0.9087], ["O", 0.8442, 0.172, 0.9551], ["Ta", 0.8367, 0.963, 0.8738], ["O", 0.3306, 0.65, 0.9615], ["O", 0.1639, 0.5078, 0.735], ["O", 0.8928, 0.3699, 0.9083], ["O", 0.2963, 0.3647, 0.702], ["O", 0.3283, 0.6568, 0.6587], ["Y", 0.97, 0.6579, 0.8673], ["O", 0.5054, 0.3622, 0.7407], ["Ta", 0.3083, 0.4632, 0.8242], ["O", 0.6776, 0.3532, 0.657], ["O", 0.6551, 0.8426, 0.9594], ["Ta", 0.8218, 0.4826, 0.9304], ["Ta", 0.1443, 0.8262, 0.7011], ["O", 0.3073, 0.6077, 0.8433], ["Y", 0.726, 0.425, 0.7464], ["O", 0.5119, 0.5159, 0.9606], ["Ta", 0.0071, 0.3177, 0.9336], ["Y", 0.5074, 0.3876, 0.8701], ["Y", 0.7201, 0.2379, 0.8748], ["Ta", 0.3432, 0.9922, 0.838], ["O", 0.1054, 0.3585, 0.8122], ["O", 0.184, 0.7963, 0.9592], ["O", 0.1698, 0.839, 0.8468], ["Y", 0.0366, 0.0089, 0.7429], ["O", 0.3324, 0.8977, 0.7969], ["O", 0.8166, 0.3488, 0.7097], ["O", 0.3127, 0.1938, 0.6575], ["O", 0.1399, 0.0024, 0.7], ["O", 0.8417, 0.6425, 0.9592], ["O", 0.0823, 0.6073, 0.7845], ["Ta", 0.84, 0.4851, 0.6793], ["Y", 0.71, 0.6845, 0.811], ["O", 0.2979, 0.551, 0.7819], ["O", 0.68, 0.8367, 0.9004], ["Y", 0.1878, 0.4859, 0.6857], ["O", 0.2418, 0.9952, 0.9139], ["O", 0.6807, 0.3564, 0.9557], ["Y", 0.6334, 0.987, 0.93], ["O", 0.6202, 0.6789, 0.7677], ["O", 0.8359, 0.6503, 0.9069], ["O", 0.7192, 0.8625, 0.8409], ["O", 0.986, 0.9618, 0.9594], ["O", 0.533, 0.5214, 0.6585], ["Ta", 0.086, 0.4395, 0.7745], ["O", 0.1828, 0.5018, 0.9173], ["Y", 0.6714, 0.6823, 0.9338], ["O", 0.6601, 0.8353, 0.6563], ["O", 0.1637, 0.8321, 0.6598], ["O", 0.2643, 0.1388, 0.7506], ["Ta", 0.4015, 0.2244, 0.7771]]}, "structure_after_r2scan": {"lattice_angstrom": [[9.567, 5.524, 0.0], [-9.567, 5.524, 0.0], [0.0, 0.0, 45.492]], "sites_fractional": [["Ga", 0.9995, 0.4988, 0.6154], ["Ga", 0.1657, 0.8351, 0.6194], ["Ga", 0.0002, 0.001, 0.6151], ["Ga", 0.166, 0.3308, 0.6151], ["Ga", 0.331, 0.6658, 0.6186], ["Ga", 0.3302, 0.1673, 0.6177], ["Ga", 0.5034, 0.5045, 0.6192], ["Ga", 0.6624, 0.8338, 0.6174], ["Ga", 0.497, 0.0026, 0.6176], ["Ga", 0.6655, 0.3348, 0.6163], ["Ga", 0.8351, 0.6663, 0.6166], ["Ga", 0.8326, 0.1672, 0.6093], ["N", 0.1656, 0.668, 0.6036], ["N", 0.3296, 0.0012, 0.6033], ["N", 0.1665, 0.1668, 0.6012], ["N", 0.3344, 0.5006, 0.6037], ["N", 0.4959, 0.8332, 0.6031], ["N", 0.4986, 0.3347, 0.6035], ["N", 0.6687, 0.6694, 0.6032], ["N", 0.8307, 0.999, 0.6022], ["N", 0.6661, 0.1689, 0.6022], ["N", 0.8333, 0.4993, 0.602], ["N", 0.0003, 0.8337, 0.603], ["N", 0.0005, 0.3336, 0.6012], ["Ga", 0.1676, 0.6681, 0.5604], ["Ga", 0.3321, 1.0, 0.5605], ["Ga", 0.1675, 0.1668, 0.5592], ["Ga", 0.3347, 0.5011, 0.5604], ["Ga", 0.499, 0.833, 0.5604], ["Ga", 0.4991, 0.3338, 0.5604], ["Ga", 0.6667, 0.6666, 0.5603], ["Ga", 0.8327, 0.9978, 0.5589], ["Ga", 0.6645, 0.1668, 0.559], ["Ga", 0.8332, 0.5002, 0.5595], ["Ga", 0.0007, 0.8328, 0.5601], ["Ga", 0.0016, 0.3349, 0.5583], ["N", 0.0, 0.5, 0.5456], ["N", 0.1667, 0.8333, 0.5456], ["N", 0.0, 0.0, 0.5456], ["N", 0.1667, 0.3333, 0.5456], ["N", 0.3333, 0.6667, 0.5456], ["N", 0.3333, 0.1667, 0.5456], ["N", 0.5, 0.5, 0.5456], ["N", 0.6667, 0.8333, 0.5456], ["N", 0.5, 0.0, 0.5456], ["N", 0.6667, 0.3333, 0.5456], ["N", 0.8333, 0.6667, 0.5456], ["N", 0.8333, 0.1667, 0.5456], ["Ga", 0.0, 0.5, 0.5026], ["Ga", 0.1667, 0.8333, 0.5026], ["Ga", 0.0, 0.0, 0.5026], ["Ga", 0.1667, 0.3333, 0.5026], ["Ga", 0.3333, 0.6667, 0.5026], ["Ga", 0.3333, 0.1667, 0.5026], ["Ga", 0.5, 0.5, 0.5026], ["Ga", 0.6667, 0.8333, 0.5026], ["Ga", 0.5, 0.0, 0.5026], ["Ga", 0.6667, 0.3333, 0.5026], ["Ga", 0.8333, 0.6667, 0.5026], ["Ga", 0.8333, 0.1667, 0.5026], ["N", 0.1667, 0.6667, 0.4885], ["N", 0.3333, 1.0, 0.4885], ["N", 0.1667, 0.1667, 0.4885], ["N", 0.3333, 0.5, 0.4885], ["N", 0.5, 0.8333, 0.4885], ["N", 0.5, 0.3333, 0.4885], ["N", 0.6667, 0.6667, 0.4885], ["N", 0.8333, 1.0, 0.4885], ["N", 0.6667, 0.1667, 0.4885], ["N", 0.8333, 0.5, 0.4885], ["N", 0.0, 0.8333, 0.4885], ["N", 1.0, 0.3333, 0.4885], ["Ga", 0.1667, 0.6667, 0.4455], ["Ga", 0.3333, 1.0, 0.4455], ["Ga", 0.1667, 0.1667, 0.4455], ["Ga", 0.3333, 0.5, 0.4455], ["Ga", 0.5, 0.8333, 0.4455], ["Ga", 0.5, 0.3333, 0.4455], ["Ga", 0.6667, 0.6667, 0.4455], ["Ga", 0.8333, 1.0, 0.4455], ["Ga", 0.6667, 0.1667, 0.4455], ["Ga", 0.8333, 0.5, 0.4455], ["Ga", 0.0, 0.8333, 0.4455], ["Ga", 1.0, 0.3333, 0.4455], ["N", 0.0, 0.5, 0.4314], ["N", 0.1667, 0.8333, 0.4314], ["N", 0.0, 0.0, 0.4314], ["N", 0.1667, 0.3333, 0.4314], ["N", 0.3333, 0.6667, 0.4314], ["N", 0.3333, 0.1667, 0.4314], ["N", 0.5, 0.5, 0.4314], ["N", 0.6667, 0.8333, 0.4314], ["N", 0.5, 0.0, 0.4314], ["N", 0.6667, 0.3333, 0.4314], ["N", 0.8333, 0.6667, 0.4314], ["N", 0.8333, 0.1667, 0.4314], ["Ga", 0.0, 0.5, 0.3884], ["Ga", 0.1667, 0.8333, 0.3884], ["Ga", 0.0, 0.0, 0.3884], ["Ga", 0.1667, 0.3333, 0.3884], ["Ga", 0.3333, 0.6667, 0.3884], ["Ga", 0.3333, 0.1667, 0.3884], ["Ga", 0.5, 0.5, 0.3884], ["Ga", 0.6667, 0.8333, 0.3884], ["Ga", 0.5, 0.0, 0.3884], ["Ga", 0.6667, 0.3333, 0.3884], ["Ga", 0.8333, 0.6667, 0.3884], ["Ga", 0.8333, 0.1667, 0.3884], ["N", 0.1667, 0.6667, 0.3743], ["N", 0.3333, 1.0, 0.3743], ["N", 0.1667, 0.1667, 0.3743], ["N", 0.3333, 0.5, 0.3743], ["N", 0.5, 0.8333, 0.3743], ["N", 0.5, 0.3333, 0.3743], ["N", 0.6667, 0.6667, 0.3743], ["N", 0.8333, 1.0, 0.3743], ["N", 0.6667, 0.1667, 0.3743], ["N", 0.8333, 0.5, 0.3743], ["N", 0.0, 0.8333, 0.3743], ["N", 1.0, 0.3333, 0.3743], ["H", 0.3333, 1.0, 0.3519], ["H", 0.1667, 0.1667, 0.3519], ["H", 0.3333, 0.5, 0.3519], ["H", 0.5, 0.8333, 0.3519], ["H", 0.6667, 0.6667, 0.3519], ["H", 0.6667, 0.1667, 0.3519], ["H", 0.8333, 0.5, 0.3519], ["H", 0.0, 0.8333, 0.3519], ["H", 1.0, 0.3333, 0.3519], ["Ga", 0.0001, 0.5003, 0.9998], ["Ga", 0.1685, 0.8297, 0.0001], ["Ga", 0.0, 0.0001, 0.9993], ["Ga", 0.1652, 0.3357, 0.0034], ["Ga", 0.3343, 0.6667, 0.0019], ["Ga", 0.3349, 0.1729, 0.0004], ["Ga", 0.5039, 0.5045, 0.0004], ["Ga", 0.6672, 0.8403, 0.9998], ["Ga", 0.4955, 0.0053, 0.9985], ["Ga", 0.6702, 0.339, 0.9979], ["Ga", 0.838, 0.6676, 0.0012], ["Ga", 0.8366, 0.1689, 0.9989], ["N", 0.1659, 0.664, 0.015], ["N", 0.331, 0.0027, 0.0135], ["N", 0.167, 0.1681, 0.0143], ["N", 0.3365, 0.5011, 0.0152], ["N", 0.4991, 0.8398, 0.0137], ["N", 0.5053, 0.3377, 0.0138], ["N", 0.6712, 0.6733, 0.0136], ["N", 0.8348, 0.004, 0.014], ["N", 0.6676, 0.1697, 0.0119], ["N", 0.8341, 0.4992, 0.0145], ["N", 0.0042, 0.8341, 0.0144], ["N", 0.9967, 0.3341, 0.015], ["Ga", 0.1659, 0.6661, 0.0573], ["Ga", 0.333, 0.0, 0.0567], ["Ga", 0.1665, 0.166, 0.0571], ["Ga", 0.3342, 0.5004, 0.0576], ["Ga", 0.5002, 0.8349, 0.0567], ["Ga", 0.5015, 0.3342, 0.0567], ["Ga", 0.6676, 0.668, 0.0567], ["Ga", 0.8338, 0.0009, 0.0567], ["Ga", 0.667, 0.1674, 0.0559], ["Ga", 0.8332, 0.4994, 0.057], ["Ga", 0.0009, 0.8336, 0.0569], ["Ga", 0.9985, 0.3333, 0.0574], ["N", 0.0, 0.5, 0.0712], ["N", 0.1667, 0.8333, 0.0712], ["N", 0.0, 0.0, 0.0712], ["N", 0.1667, 0.3333, 0.0712], ["N", 0.3333, 0.6667, 0.0712], ["N", 0.3333, 0.1667, 0.0712], ["N", 0.5, 0.5, 0.0712], ["N", 0.6667, 0.8333, 0.0712], ["N", 0.5, 0.0, 0.0712], ["N", 0.6667, 0.3333, 0.0712], ["N", 0.8333, 0.6667, 0.0712], ["N", 0.8333, 0.1667, 0.0712], ["Ga", 0.0, 0.5, 0.1142], ["Ga", 0.1667, 0.8333, 0.1142], ["Ga", 0.0, 0.0, 0.1142], ["Ga", 0.1667, 0.3333, 0.1142], ["Ga", 0.3333, 0.6667, 0.1142], ["Ga", 0.3333, 0.1667, 0.1142], ["Ga", 0.5, 0.5, 0.1142], ["Ga", 0.6667, 0.8333, 0.1142], ["Ga", 0.5, 0.0, 0.1142], ["Ga", 0.6667, 0.3333, 0.1142], ["Ga", 0.8333, 0.6667, 0.1142], ["Ga", 0.8333, 0.1667, 0.1142], ["N", 0.1667, 0.6667, 0.1283], ["N", 0.3333, 1.0, 0.1283], ["N", 0.1667, 0.1667, 0.1283], ["N", 0.3333, 0.5, 0.1283], ["N", 0.5, 0.8333, 0.1283], ["N", 0.5, 0.3333, 0.1283], ["N", 0.6667, 0.6667, 0.1283], ["N", 0.8333, 1.0, 0.1283], ["N", 0.6667, 0.1667, 0.1283], ["N", 0.8333, 0.5, 0.1283], ["N", 0.0, 0.8333, 0.1283], ["N", 1.0, 0.3333, 0.1283], ["Ga", 0.1667, 0.6667, 0.1713], ["Ga", 0.3333, 1.0, 0.1713], ["Ga", 0.1667, 0.1667, 0.1713], ["Ga", 0.3333, 0.5, 0.1713], ["Ga", 0.5, 0.8333, 0.1713], ["Ga", 0.5, 0.3333, 0.1713], ["Ga", 0.6667, 0.6667, 0.1713], ["Ga", 0.8333, 1.0, 0.1713], ["Ga", 0.6667, 0.1667, 0.1713], ["Ga", 0.8333, 0.5, 0.1713], ["Ga", 0.0, 0.8333, 0.1713], ["Ga", 1.0, 0.3333, 0.1713], ["N", 0.0, 0.5, 0.1853], ["N", 0.1667, 0.8333, 0.1853], ["N", 0.0, 0.0, 0.1853], ["N", 0.1667, 0.3333, 0.1853], ["N", 0.3333, 0.6667, 0.1853], ["N", 0.3333, 0.1667, 0.1853], ["N", 0.5, 0.5, 0.1853], ["N", 0.6667, 0.8333, 0.1853], ["N", 0.5, 0.0, 0.1853], ["N", 0.6667, 0.3333, 0.1853], ["N", 0.8333, 0.6667, 0.1853], ["N", 0.8333, 0.1667, 0.1853], ["Ga", 0.0, 0.5, 0.2284], ["Ga", 0.1667, 0.8333, 0.2284], ["Ga", 0.0, 0.0, 0.2284], ["Ga", 0.1667, 0.3333, 0.2284], ["Ga", 0.3333, 0.6667, 0.2284], ["Ga", 0.3333, 0.1667, 0.2284], ["Ga", 0.5, 0.5, 0.2284], ["Ga", 0.6667, 0.8333, 0.2284], ["Ga", 0.5, 0.0, 0.2284], ["Ga", 0.6667, 0.3333, 0.2284], ["Ga", 0.8333, 0.6667, 0.2284], ["Ga", 0.8333, 0.1667, 0.2284], ["N", 0.1667, 0.6667, 0.2424], ["N", 0.3333, 1.0, 0.2424], ["N", 0.1667, 0.1667, 0.2424], ["N", 0.3333, 0.5, 0.2424], ["N", 0.5, 0.8333, 0.2424], ["N", 0.5, 0.3333, 0.2424], ["N", 0.6667, 0.6667, 0.2424], ["N", 0.8333, 1.0, 0.2424], ["N", 0.6667, 0.1667, 0.2424], ["N", 0.8333, 0.5, 0.2424], ["N", 0.0, 0.8333, 0.2424], ["N", 1.0, 0.3333, 0.2424], ["H", 0.3333, 1.0, 0.2649], ["H", 0.1667, 0.1667, 0.2649], ["H", 0.3333, 0.5, 0.2649], ["H", 0.5, 0.8333, 0.2649], ["H", 0.6667, 0.6667, 0.2649], ["H", 0.6667, 0.1667, 0.2649], ["H", 0.8333, 0.5, 0.2649], ["H", 0.0, 0.8333, 0.2649], ["H", 1.0, 0.3333, 0.2649], ["O", 0.0086, 0.6287, 0.7007], ["Y", 0.5721, 0.0292, 0.797], ["O", 0.8026, 0.8537, 0.7259], ["Y", 0.4883, 0.8587, 0.6822], ["O", 0.3904, 0.3699, 0.7922], ["Ta", 0.1371, 0.1611, 0.6804], ["O", 0.7618, 0.1877, 0.8217], ["O", 0.7471, 0.0035, 0.7721], ["O", 0.5631, 0.1332, 0.9043], ["O", 0.51, 0.5881, 0.8361], ["O", 0.0025, 0.1558, 0.7066], ["O", 0.6452, 0.9827, 0.7172], ["Y", 0.4027, 0.4942, 0.7466], ["O", 0.7122, 0.5184, 0.7045], ["O", 0.5046, 0.0195, 0.6565], ["O", 0.1469, 0.3436, 0.9636], ["Y", 0.4594, 0.7268, 0.872], ["Y", 0.7063, 0.7084, 0.6848], ["O", 0.3006, 0.3324, 0.8522], ["O", 0.835, 0.6859, 0.8347], ["O", 0.844, 0.6502, 0.6571], ["O", 0.9954, 0.1073, 0.8511], ["O", 0.3584, 0.7857, 0.9072], ["O", 0.6287, 0.3375, 0.8355], ["O", 0.6115, 0.238, 0.7745], ["Y", 0.4852, 0.3452, 0.6861], ["O", 0.4843, 0.5635, 0.8994], ["O", 0.0735, 0.8116, 0.7433], ["Ta", 0.4138, 0.1286, 0.9286], ["O", 0.1366, 0.3124, 0.6551], ["O", 0.4542, 0.9101, 0.84], ["O", 0.512, 0.6915, 0.7153], ["O", 0.983, 0.4668, 0.6558], ["O", 0.9636, 0.9312, 0.8919], ["O", 0.4021, 0.2761, 0.9049], ["Ta", 0.7777, 0.3723, 0.8111], ["O", 0.7211, 0.4342, 0.8929], ["O", 0.0986, 0.2368, 0.9114], ["O", 0.3015, 0.8261, 0.7126], ["Y", 0.8392, 0.1713, 0.7315], ["O", 0.0217, 0.2127, 0.7627], ["Ta", 0.2137, 0.6771, 0.933], ["Y", 0.1765, 0.1324, 0.8798], ["O", 0.9034, 0.4584, 0.8415], ["O", 0.3163, 0.08, 0.8579], ["O", 0.488, 0.0373, 0.9575], ["O", 0.8129, 0.117, 0.8931], ["Y", 0.0241, 0.8479, 0.9334], ["O", 0.798, 0.5296, 0.7871], ["Y", 0.2588, 0.7383, 0.7593], ["Y", 0.3294, 0.4047, 0.9321], ["Y", 0.0052, 0.7423, 0.7979], ["O", 0.9379, 0.9075, 0.7904], ["O", 0.4059, 0.1006, 0.8063], ["Y", 0.9231, 0.1058, 0.8068], ["O", 0.8756, 0.3347, 0.7694], ["O", 0.993, 0.4907, 0.9585], ["O", 0.0095, 0.0247, 0.6546], ["Ta", 0.6363, 0.8389, 0.7447], ["O", 0.3571, 0.2047, 0.9602], ["O", 0.4811, 0.8472, 0.7668], ["O", 0.0383, 0.6526, 0.9133], ["O", 0.8483, 0.1775, 0.9569], ["Ta", 0.8372, 0.9774, 0.8746], ["O", 0.3228, 0.6568, 0.9621], ["O", 0.177, 0.4939, 0.7354], ["O", 0.8892, 0.3689, 0.9118], ["O", 0.2926, 0.3494, 0.7024], ["O", 0.3206, 0.6557, 0.6593], ["Y", 0.9305, 0.6419, 0.8697], ["O", 0.5034, 0.3516, 0.7401], ["Ta", 0.3037, 0.4639, 0.8252], ["O", 0.6761, 0.353, 0.6569], ["O", 0.6566, 0.8553, 0.9597], ["Ta", 0.834, 0.5026, 0.9317], ["Ta", 0.1391, 0.8253, 0.7012], ["O", 0.2719, 0.5802, 0.8477], ["Y", 0.7378, 0.4237, 0.7452], ["O", 0.507, 0.521, 0.9603], ["Ta", 0.012, 0.3165, 0.9331], ["Y", 0.5261, 0.4237, 0.8688], ["Y", 0.7413, 0.2604, 0.8749], ["Ta", 0.3008, 0.9386, 0.8341], ["O", 0.1012, 0.3437, 0.812], ["O", 0.1752, 0.8015, 0.9597], ["O", 0.1169, 0.7972, 0.8448], ["Y", 0.0274, 0.9934, 0.7458], ["O", 0.2384, 0.8567, 0.7943], ["O", 0.8209, 0.3472, 0.7086], ["O", 0.3151, 0.1918, 0.6577], ["O", 0.1438, 0.008, 0.7026], ["O", 0.8492, 0.6527, 0.9608], ["O", 0.0708, 0.5774, 0.7828], ["Ta", 0.8428, 0.4854, 0.6787], ["Y", 0.7025, 0.7296, 0.8109], ["O", 0.2969, 0.5418, 0.7839], ["O", 0.6644, 0.8505, 0.8982], ["Y", 0.1779, 0.4816, 0.6854], ["O", 0.2406, 0.0007, 0.9149], ["O", 0.6929, 0.3692, 0.9563], ["Y", 0.6511, 0.0127, 0.9314], ["O", 0.6, 0.6735, 0.7676], ["O", 0.8193, 0.6663, 0.9098], ["O", 0.733, 0.9079, 0.8382], ["O", 0.9915, 0.9772, 0.9605], ["O", 0.5306, 0.521, 0.6593], ["Ta", 0.0838, 0.4154, 0.7739], ["O", 0.1747, 0.4964, 0.9178], ["Y", 0.6567, 0.6913, 0.9326], ["O", 0.6558, 0.8353, 0.6574], ["O", 0.1611, 0.8359, 0.6598], ["O", 0.2527, 0.1169, 0.759], ["Ta", 0.4178, 0.23, 0.7765]]}, "definitions": "The barrier for holes is the channel's valence edge less the insulator's, and that for electrons is the insulator's conduction edge less the channel's. By our own rule, the glass's valence edge passes over one filled level for every 20 anions, which in oxides usually puts it 0.2 to 0.7 eV under the highest, and with nitrogen can put it further. Its conduction edge passes over up to as many empty levels that are spread over fewer than ten atoms.", "run_times": ["r²SCAN and HSE06 on the channel's crystal (4 atoms): 11 s on 16 vCPUs (Intel Xeon).", "melt, quench and vibrations of the glass with PET-MAD, 6 runs (99 atoms): 1,949 to 2,070 s each on 4 vCPUs (AMD EPYC).", "r²SCAN relaxation of the glass in the DFT code, 6 runs (99 atoms): 254 to 506 s each on 16 vCPUs (AMD EPYC).", "levels of the glass in the DFT code, once with HSE06 and twice with dielectric-dependent PBE0, 6 runs (99 atoms): 186 to 446 s each on 16 vCPUs (AMD EPYC, Intel Xeon).", "melt and quench of the insulator on the channel with PET-MAD, 10 runs (281 atoms): 1,383 to 4,446 s each on 16 vCPUs (AMD EPYC).", "r²SCAN relaxation of the stack in the DFT code, 10 runs (371 atoms): 373 to 1,500 s each on 16 vCPUs (AMD EPYC, Intel Xeon)."]}